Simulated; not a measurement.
{"formula": "CaYIr4Ge4", "space_group": "P4/mmm", "property": "relaxed structure and formation energy", "method": {"name": "r²SCAN", "program": "our DFT code", "known_error": "On alloys and other crystals with few anions or none in our tests, it missed measured formation enthalpies by 0.05 eV per atom and volumes by 1.5% on average. Its competing phases and elements may have used any of our builds. Put on one zero, their energies agreed within 0.13 meV per atom in nine of ten, but about one magnetic run in fifty ended in another state."}, "notes": ["A learned potential took the relaxation's first steps, and DFT finished it. No distortion of lower symmetry was looked for, except any that an order of spins or orbitals brings, so the crystal may be unstable against one.", "The values with spin–orbit coupling rest on a further run, with no atom moved. All the others leave it out. In our tests on six compounds, our DFT code and VASP differed by 0.01 eV per atom on average in the coupling's effect on the formation energy.", "The hull is built from a list of measured and predicted phases of these elements, in the same method. Most of those were relaxed by a learned potential and then loosely by DFT, which in a few left the potential's cell as it was.", "In our tests the cohesive energies of 22 transition metals missed by 0.4 eV per atom on average, and a compound carries its elements' errors in proportion.", "The states at the Fermi level are averaged over about 0.1 eV.", "A label such as Ge1 counts that element's sites, in the structure's order.", "The formation energy is relative to fcc Ca, hcp Y (ferromagnetic in r²SCAN, unlike the real metal; the moments lower that metal by about 40 meV per Y atom), fcc Ir and diamond Ge.", "Our list of phases has no other structure of this formula, so none was compared."], "structure": {"cell": {"a": 4.148, "c": 10.292}, "sites": [["Ca", "1a", 0, 0, 0], ["Y", "1d", 0.5, 0.5, 0.5], ["Ir", "4i", 0, 0.5, 0.2536], ["Ge", "2g", 0, 0, 0.3785], ["Ge", "2h", 0.5, 0.5, 0.1242]], "relaxed_in": "r²SCAN", "before_relaxation": {"source": "a calculated one, made by putting other elements into a structure from the Materials Project or the Crystallography Open Database and relaxing it with the learned potential PET-OMat", "space_group": "P4/mmm", "cell": {"a": 4.177, "c": 10.416}, "sites": [["Ca", "1a", 0, 0, 0], ["Y", "1d", 0.5, 0.5, 0.5], ["Ir", "4i", 0, 0.5, 0.2543], ["Ge", "2g", 0, 0, 0.3795], ["Ge", "2h", 0.5, 0.5, 0.1245]]}}, "values": {"formation_energy_eV_per_atom": -0.781, "energy_above_hull_meV_per_atom": 9, "cohesive_energy_eV_per_atom": 5.8, "band_gap_eV": 0.0, "states_at_fermi_level_per_eV_per_atom": 0.31, "unenhanced_sommerfeld_coefficient_mJ_per_K2_per_mol_of_atoms": 0.74, "density_g_per_cm3": 11.14, "volume_Å3_per_atom": 17.71, "magnetic_order": "none", "formation_energy_with_spin_orbit_eV_per_atom": -0.76, "band_gap_with_spin_orbit_eV": 0.0, "states_at_fermi_level_with_spin_orbit_per_eV_per_atom": 0.32, "dimensions_of_bonding": 3, "is_polar": false, "nearest_neighbours_Å": {"Ir–Ge": 2.44, "Y–Ge": 3.19, "Ca–Ge": 3.2}, "neighbours": {"Ca": "8 Ge at 3.20 Å and 8 Ir at 3.33 Å", "Y": "8 Ge at 3.19 Å and 8 Ir at 3.28 Å", "Ir": "4 Ge (2 at 2.44 and 2 at 2.46 Å), 4 Ir at 2.93 Å, 2 Y at 3.28 Å and 2 Ca at 3.33 Å", "Ge1": "4 Ir at 2.44 Å, 1 Ge at 2.50 Å and 4 Y at 3.19 Å", "Ge2": "4 Ir at 2.46 Å, 1 Ge at 2.56 Å and 4 Ca at 3.20 Å"}, "lowest_mixture_of_other_formulas": [{"formula": "CaIr2Ge2", "space_group": "I4/mmm", "share_of_atoms": 0.438, "formation_energy_eV_per_atom": -0.736, "structure_is_from": "the Materials Project"}, {"formula": "Y4Ir7Ge6", "space_group": "Im-3m", "share_of_atoms": 0.425, "formation_energy_eV_per_atom": -0.942, "structure_is_by_analogy": true}, {"formula": "CaIr4Ge6", "space_group": "I-42m", "share_of_atoms": 0.138, "formation_energy_eV_per_atom": -0.493, "structure_is_from": "OQMD"}], "energy_above_that_mixture_meV_per_atom": 9}, "notes_on_the_results": {"notes": ["No lower state came from starting with parallel spins."]}, "run_times": {"relaxation_and_ground_state": ["Our DFT code, r²SCAN single point, 5 runs (10 atoms): from 9 s (196 k-points, light settings) to 19 s (196 k-points, spin-polarised, light settings) on 4 vCPUs (AMD EPYC), summing to 74 s.", "Our DFT code, r²SCAN relaxation, 2 runs (10 atoms, 5 steps): 9 s (256 k-points) and 13 s (486 k-points) on 16 vCPUs (AMD EPYC).", "Our DFT code, r²SCAN single point with band energies (10 atoms, 256 k-points, bands at 126 k-points): 11 s on 16 vCPUs (AMD EPYC).", "Our DFT code, r²SCAN single point with density of states (10 atoms, 147 k-points, 1,176-point k-mesh for the density of states): 15 s on 4 vCPUs (AMD EPYC).", "Our DFT code, r²SCAN+SOC single point with density of states (10 atoms, 147 k-points, 1,176-point k-mesh for the density of states): 21 s on 16 vCPUs (AMD EPYC).", "Together these used 20 vCPU-minutes."]}}